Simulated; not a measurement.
{"formula": "Ti3Ni4P4", "space_group": "Pm", "property": "surface energy and work function", "of": {"face": "(1 0 -1)", "terminations": ["half a plane of P, with Ti at 0.32 Å beneath it as cut", "half a plane of P, with TiP at 1.26 Å beneath it as cut"]}, "method": {"name": "r²SCAN on a slab", "program": "dft", "known_error": "In our r²SCAN tests, work functions were 0.2 eV too low on average and up to 0.7 (37 faces of 16 crystals), and five elements' mean surface energies within 21% of measurement; compounds' are untested."}, "notes": ["The slab has no spin, so any moment that Ni would take up at the face is left out.", "The surface stress is rough: in our test on one face of a metal, it went from 0.8 to 1.9 N/m with the mesh and the thickness.", "The cut leaves half of one plane on each side, and a face that ends in a whole plane can have very different values.", "The cut breaks 14.1 Ti–P (2.41 to 2.53 Å), 12.5 Ti–Ni (2.79 to 2.86 Å), 9.4 Ni–P (2.24 to 2.28 Å) and 9.4 Ti–Ti (3.04 to 3.19 Å) bonds per nm², for the two new faces together.", "The slab's two sides differ, so its energy and stress are their means, and any pair of numbers is in the order of the terminations.", "The slab is bare and stoichiometric. A learned potential (PET-OMat) chose its cut and starting positions, from which r²SCAN relaxed it, with its middle held. A reconstruction may have been missed, and no other thickness was tried."], "structure": {"cell": {"a": 5.988, "b": 3.542, "c": 6.785, "beta": 90.17}, "sites": [["Ti", "1a", 0, 0, 0], ["Ti", "1a", 0.4955, 0, 0.85], ["Ti", "1b", 0.5505, 0.5, 0.4887], ["Ni", "1a", 0.3922, 0, 0.2319], ["Ni", "1a", 0.8859, 0, 0.6092], ["Ni", "1b", 0.1685, 0.5, 0.7271], ["Ni", "1b", 0.6647, 0.5, 0.1121], ["P", "1a", 0.2579, 0, 0.5403], ["P", "1a", 0.7781, 0, 0.2955], ["P", "1b", 0.2845, 0.5, 0.0544], ["P", "1b", 0.7908, 0.5, 0.7966]], "relaxed_in": "r²SCAN", "starting_structure": "a calculated one from the Open Quantum Materials Database", "slab": {"atoms": 66, "thickness_A": 13.5, "surface_cell": {"a": 7.08, "b": 9.04, "gamma": 90.0}}}, "values": {"mean_surface_energy_J_per_m2": 2.06, "work_function_eV": [4.23, 4.55], "mean_tensile_surface_stress_averaged_over_directions_N_per_m": 1.1, "outer_atoms_move_out_from_slab_middle_A": [{"P": -0.16}, {"P": -0.08}]}, "ground_state": {"method": "r²SCAN", "program": "dft", "energy_above_hull_meV_per_atom": 0, "magnetic_order": "none"}, "notes_on_the_results": {"notes": ["Another cut of this face gives 2.08 J/m², as the mean of its two sides."]}, "run_times": {"this_property": ["The learned potential PET-OMat, first guess at the structure, which DFT may not use (11 atoms): 11 s on 4 vCPUs (Intel Xeon).", "The learned potential PET-OMat, screening and relaxations of candidate slabs, 3 runs (at most 112 atoms): from 61 s (1 face) to 6.3 min (14 faces) on 16 vCPUs (AMD EPYC), summing to 8.6 min.", "r²SCAN relaxation in a fixed cell, 6 runs (cell with vacuum, 5 steps): from 33 s (22 atoms, 66 k-points) to 1.9 min (33 atoms, 44 k-points) on 16 vCPUs, summing to 7.1 min.", "r²SCAN single point, 12 runs: from 16 s (11 atoms, 1,408 k-points) to 4.3 min (66 atoms, 48 k-points, cell with vacuum) on 16 vCPUs, summing to 18 min.", "Together these used 8.9 vCPU-hours.", "These runs were for 6 cuts of its faces together."]}}